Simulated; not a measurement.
{"formula": "Ag4ZnSn", "space_group": "P4/mmm", "property": "orbital make-up of the electronic states", "method": {"name": "r²SCAN, with Löwdin's projections of the states", "program": "our DFT code", "known_error": "In our tests on 61 crystals, our DFT code and VASP agreed within 0.05 eV on a centre and 1 point on a share nine times in ten, but another choice of orbitals often changes a share by 10 to 60% of itself, and typically moves a centre by 0.1 eV, or by 0.3 for an early metal's d and 0.7 for a metal's p."}, "notes": ["Our DFT code projects the states on free atoms' orbitals, made orthogonal by Löwdin's method, and our own script averages over energy, so counts and shares are approximate.", "A shell's centre is the mean energy of the middle 80% of its filled states, over all its element's atoms, and its marks are the means around their 10% and 90% points. Its count includes its share of the bonds, so a formally empty shell has one too.", "In our tests against measurement (in arXiv:1505.05245 and arXiv:2007.11150), r²SCAN put the d states of Zn and Cd 1.6 to 3.2 eV too high.", "Energies are from the Fermi level, and states are counted down to −12 eV, or −17 for Zn 3d, Sn 5s and Sn 5p. A shell may have gaps between its marks, so its centre is a mean and needn't be a level. Weight in a distant band can pull a mark far out, and the centre too.", "Densities of states are of both spins, and are converged to about 5%, except beside narrow peaks and in dips. Those at the Fermi level are averaged over about 0.1 eV, so beside a steep edge they take in its tail.", "These states are calculated without spin–orbit coupling, which would split Sn 5p.", "The remaining notes are on the crystal's structure and ground state.", "r²SCAN puts grey tin, the reference for Sn, about 0.1 eV per atom too far below white tin, the metal (against the real difference in Mehl et al., arXiv:2010.07168). So a metal's formation energy can be about 0.1 eV too high for each Sn atom, as our fit to measured intermetallics also finds, with a wide scatter. That changes its energy above the hull only where elemental Sn is a competing phase."], "caution": "Some of these results are doubtful; see the notes after them.", "structure": {"cell": {"a": 3.07, "c": 11.522}, "sites": [["Ag", "2g", 0, 0, 0.3054], ["Ag", "2h", 0.5, 0.5, 0.1395], ["Zn", "1a", 0, 0, 0], ["Sn", "1d", 0.5, 0.5, 0.5]], "relaxed_in": "r²SCAN", "starting_structure": "a calculated one from the Alexandria database"}, "values": {"filled_shells": {"Ag 4d": {"electrons_per_atom": 9.9, "centre_eV": -4.98, "lower_mark_eV": -6.2, "upper_mark_eV": -3.8}, "Zn 3d": {"electrons_per_atom": 10.0, "centre_eV": -7.79, "lower_mark_eV": -8.0, "upper_mark_eV": -6.9}, "Sn 5s": {"electrons_per_atom": 1.6, "centre_eV": -7.08, "lower_mark_eV": -10.4, "upper_mark_eV": -1.6}, "Sn 5p": {"electrons_per_atom": 2.9, "centre_eV": -3.59, "lower_mark_eV": -7.9, "upper_mark_eV": -0.7}}, "states_at_the_fermi_level_per_eV_per_atom": 0.25, "mean_states_per_eV_per_atom_in_ranges_from_the_fermi_level": {"−1.5 to 0 eV": 0.29, "−0.3 to 0 eV": 0.25, "0 to 0.3 eV": 0.24, "0 to 1.5 eV": 0.26}, "shares_at_the_fermi_level_percent": {"Sn 5p": 27, "Ag 4d": 10, "Sn 5s": 6, "the rest": 58}, "states_at_the_fermi_level_per_eV_per_atom_of_its_element": {"Ag 4d": 0.036, "Zn 3d": 0.004, "Sn 5s": 0.084, "Sn 5p": 0.4}}, "ground_state": {"method": "r²SCAN", "program": "our DFT code", "energy_above_hull_meV_per_atom": 59, "magnetic_order": "none"}, "notes_on_the_results": {"notes": ["Within 1.5 eV of the Fermi level the density of states, per eV and atom and averaged over about 0.1 eV, is highest (0.34) at −1.20 eV. Within 1.5 eV of the Fermi level it is lowest (0.22) at +0.55 eV.", "The rest of the states lies in shells that aren't named, such as most elements' outer s, or in no orbital, as between the atoms. At the Fermi level it is so large that the named shells are a poor description. Most metals' empty p shells aren't projected on, so their neighbours' counts and shares take in part of that weight.", "The remaining notes are on the crystal's structure and ground state.", "The crystal's relaxation moved far from the starting structure."]}, "run_times": {"this_property": ["Our DFT code, r²SCAN single point with density of states (6 atoms, 432 k-points, 2,646-point k-mesh for the density of states): 28 s on 4 vCPUs (AMD EPYC)."]}}